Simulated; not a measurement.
{"formula": "NbS2", "space_group": "R-3m", "property": "orbital make-up of the electronic states", "method": {"name": "r²SCAN+rVV10, with Löwdin's projections of the states", "program": "our DFT code", "known_error": "In our tests on 61 crystals, our DFT code and VASP agreed within 0.05 eV on a centre and 1 point on a share nine times in ten, but another choice of orbitals often changes a share by 10 to 60% of itself, and typically moves a centre by 0.1 eV, or by 0.3 for an early metal's d and 0.7 for a metal's p."}, "notes": ["Our DFT code projects the states on free atoms' orbitals, made orthogonal by Löwdin's method, and our own script averages over energy, so counts and shares are approximate.", "A shell's centre is the mean energy of the middle 80% of its filled states, over all its element's atoms, and its marks are the means around their 10% and 90% points. Its count includes its share of the bonds, so a formally empty shell has one too.", "Energies are from the Fermi level, and states are counted down to −17 eV. A shell may have gaps between its marks, so its centre is a mean and needn't be a level. Weight in a distant band can pull a mark far out, and the centre too.", "Densities of states are of both spins, and are converged to about 5%, except beside narrow peaks and in dips. Those at the Fermi level are averaged over about 0.1 eV, so beside a steep edge they take in its tail.", "The rest of the states lies in shells that aren't named, such as most elements' outer s, or in no orbital, as between the atoms. Most metals' empty p shells aren't projected on, so their neighbours' counts and shares take in part of that weight.", "The remaining notes are on the crystal's structure and ground state.", "A crystal with this formula and space group has been made, but this one began from another, predicted structure, and needn't have the same arrangement of atoms."], "caution": "The crystal's structure or ground state is in some doubt; see the notes after the results.", "values": {"filled_shells": {"Nb 4d": {"electrons_per_atom": 4.0, "centre_eV": null, "lower_mark_eV": null, "upper_mark_eV": -0.5}, "S 3p": {"electrons_per_atom": 4.4, "centre_eV": -3.73, "lower_mark_eV": -5.6, "upper_mark_eV": -1.8}}, "states_at_the_fermi_level_per_eV_per_atom": 0.64, "mean_states_per_eV_per_atom_in_ranges_from_the_fermi_level": {"−1.5 to 0 eV": 0.27, "−0.3 to 0 eV": 0.48, "0 to 0.3 eV": 0.7, "0 to 1.5 eV": 0.56}, "shares_at_the_fermi_level_percent": {"Nb 4d": 71, "S 3p": 25, "the rest": 4}, "states_at_the_fermi_level_per_eV_per_atom_of_its_element": {"Nb 4d": 1.37, "S 3p": 0.24}}, "structure": {"cell": {"a": 3.374, "c": 36.021}, "sites": [["Nb", "6c", 0, 0, 0.0822], ["S", "6c", 0, 0, 0.2087], ["S", "6c", 0, 0, 0.3731]], "relaxed_in": "r²SCAN+rVV10", "starting_structure": "a calculated one from the Alexandria database"}, "ground_state": {"method": "r²SCAN+rVV10", "program": "our DFT code", "energy_above_hull_meV_per_atom": 46, "magnetic_order": "none"}, "notes_on_the_results": {"notes": ["Part of Nb 4d lies far down, among the s bands, which pull its lower mark down to −9.9 eV, and can pull its centre too, which comes out at −3.90 eV, so neither is given as a value.", "Within 1.5 eV of the Fermi level the density of states, per eV and atom and averaged over about 0.1 eV, is highest (0.75) at +0.10 eV. It stays above half of that from −0.33 to +0.38 eV. Within 1.5 eV of the Fermi level it is lowest (0.12) at −1.15 eV.", "The remaining notes are on the crystal's structure and ground state.", "The crystal lies 46 meV per atom above another structure of this formula, one from the Materials Project in space group P6_3/mmc."]}, "run_times": {"this_property": ["Our DFT code, r²SCAN+rVV10 single point with density of states (6 atoms, 12×12×12 k-mesh, 22×22×22 k-mesh for the density of states): 28 s on 16 vCPUs (Intel Xeon)."]}}